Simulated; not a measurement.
{"formula": "ScVO4", "space_group": "I4_1/amd", "property": "Seebeck coefficient against doping and temperature", "of": {"carriers": "electrons"}, "method": {"name": "Boltzmann equation at a constant relaxation time, on r²SCAN's bands with spin–orbit coupling", "program": "The DFT code and BoltzTraP2 26.3.1", "known_error": "In our only tests with gaps over 1 eV in r²SCAN, on three oxides and TiCoSb, whose gaps reach 2.2 eV, it fell short of all 14 measured coefficients, typically by a third."}, "notes": ["BoltzTraP2 interpolated the bands from 81 k-points that symmetry leaves distinct, and misses further points near the edges by about 1 meV.", "Each mass is that of one parabolic band with as many electrons and the same conductivity or Seebeck coefficient.", "The values without an axis are for grains of all orientations side by side.", "While one sign of carrier conducts, the coefficient depends on how the relaxation time changes with energy, and not on its length. The second set of values has scattering in proportion to the density of states, which in doped crystals missed measurements by more, nearly always falling short, and sometimes had the wrong sign.", "The highest power factor is sought among the dopings of 10¹⁷ to 10²¹ per cm³ that give the coefficient the carriers' own sign, and leave the Fermi level within 0.5 eV of the gap.", "Doping only moves the Fermi level in the static crystal's bands, which is crude at 10²¹ per cm³. Phonon drag and polarons are left out, and whether the crystal can be so doped or so heated isn't calculated.", "The remaining notes are on the crystal's structure and ground state.", "In our tests on thirteen oxides of pentavalent V, the gap in r²SCAN was from 13% narrower than the measured one to 30% wider, and more often wider."], "structure": {"origin_choice": 2, "cell": {"a": 6.78, "c": 6.118}, "sites": [["Sc", "4a", 0, 0.75, 0.125], ["V", "4b", 0, 0.25, 0.375], ["O", "16h", 0, 0.0571, 0.197]], "relaxed_in": "r²SCAN", "starting_structure": "a measured one from the Crystallography Open Database"}, "values": {"net_doping_per_cm3": [1e+18, 1e+19, 1e+20, 1e+21], "seebeck_coefficient_microvolt_per_K": {"300 K": [-509, -313, -136, -37], "600 K": [-601, -403, -213, -70], "900 K": [-655, -457, -263, -99]}, "seebeck_coefficient_with_scattering_by_density_of_states_microvolt_per_K": {"300 K": [-457, -263, -98, -18], "600 K": [-548, -351, -165, -36], "900 K": [-600, -402, -210, -53]}, "seebeck_coefficient_by_axis_microvolt_per_K": {"a": {"300 K": [-510, -314, -136, -38], "600 K": [-602, -405, -214, -72], "900 K": [-657, -459, -265, -101]}, "c": {"300 K": [-508, -312, -135, -35], "600 K": [-599, -402, -211, -67], "900 K": [-653, -455, -261, -98]}}, "conductivity_over_relaxation_time_1e18_per_ohm_m_s": {"300 K": [0.024, 0.24, 2.4, 20], "600 K": [0.023, 0.23, 2.3, 20], "900 K": [0.022, 0.22, 2.1, 19]}, "conductivity_over_relaxation_time_by_axis_1e18_per_ohm_m_s": {"a": {"300 K": [0.021, 0.21, 2.1, 18], "600 K": [0.02, 0.2, 2.0, 18], "900 K": [0.019, 0.19, 1.9, 17]}, "c": {"300 K": [0.031, 0.31, 3.0, 24], "600 K": [0.029, 0.29, 2.8, 24], "900 K": [0.027, 0.27, 2.6, 22]}}, "fermi_level_above_the_conduction_band_bottom_eV": {"300 K": [-0.09, -0.03, 0.06, 0.29], "600 K": [-0.23, -0.11, 0.02, 0.28], "900 K": [-0.4, -0.22, -0.03, 0.26]}, "conductivity_mass_in_electron_masses": {"300 K": [1.2, 1.2, 1.2, 1.4], "600 K": [1.2, 1.2, 1.2, 1.4], "900 K": [1.3, 1.3, 1.3, 1.5]}, "seebeck_mass_in_electron_masses": {"300 K": [1.1, 1.1, 1.1, 1.2], "600 K": [1.1, 1.2, 1.2, 1.2], "900 K": [1.2, 1.2, 1.2, 1.2]}, "highest_power_factor_over_relaxation_time_1e10_W_per_m_K2_s": {"300 K": 4.4, "600 K": 12, "900 K": 20}, "doping_at_that_power_factor_per_cm3": {"300 K": 1e+20, "600 K": 3e+20, "900 K": 5e+20}, "seebeck_coefficient_at_that_power_factor_microvolt_per_K": {"300 K": -131, "600 K": -136, "900 K": -145}, "gap_of_these_bands_eV": 3.02}, "ground_state": {"method": "r²SCAN", "program": "dft", "energy_above_hull_meV_per_atom": 0, "magnetic_order": "none"}, "notes_on_the_results": {"notes": ["The bands have a gap of 3.02 eV, against a gap of 3.02 eV without spin–orbit coupling.", "Within 0.3 eV of their bottom, the conduction bands have minima at Γ (one valley)."]}, "run_times": {"this_property": ["r²SCAN+SOC single point with band energies, 2 runs (12 atoms, 4×4×4 k-mesh): 14 s (bands at 36 k-points) and 64 s (bands at 69 k-points) on 16 vCPUs.", "BoltzTraP2, band interpolation and Boltzmann transport (12 atoms, 12 bands, 81 irreducible k-points): 10 s on 4 vCPUs (AMD EPYC).", "BoltzTraP2, band interpolation and search for valleys (12 atoms, 12 bands, 81 irreducible k-points): 3 s on 4 vCPUs (AMD EPYC).", "Together these used 22 vCPU-minutes."]}}